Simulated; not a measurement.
{"formula": "CsAlP2Se3S4", "space_group": "C2", "property": "band gap", "method": {"name": "HSE06, without phonons or spin–orbit coupling, but for the values that name the coupling", "program": "dft", "known_error": "In our tests on 150 semiconductors to which it gave 1 to 4 eV, HSE06 missed the measured gap by 0.3 eV on average, and was up to about 1 eV too narrow in ionic ones."}, "notes": ["HSE06's band edges were sought on its k-mesh, at points where the ground state's bands lie at or near their edges, and where its own levels pointed to a narrower gap. So a place that symmetry doesn't fix is usually taken from those bands, and is only rough.", "Coordinates of k are in the reciprocal axes of the conventional cell."], "values": {"band_gap_eV": 3.11, "gap_type": "indirect", "valence_top_at": "near k = (0, 0.33, 0)", "conduction_bottom_at": "Γ", "least_direct_gap_eV": 3.17, "least_direct_gap_at": "Γ", "band_gap_with_spin_orbit_eV": 3.08}, "structure": {"cell": {"a": 8.81, "b": 9.847, "c": 6.853, "beta": 94.33}, "sites": [["Cs", "2a", 0, 0, 0], ["Al", "2b", 0, 0.6127, 0.5], ["P", "4c", 0.2035, 0.2552, 0.5756], ["Se", "2b", 0, 0.1139, 0.5], ["Se", "4c", 0.1334, 0.4351, 0.729], ["S", "4c", 0.1658, 0.6346, 0.2381], ["S", "4c", 0.174, 0.7795, 0.6598]], "relaxed_in": "r²SCAN+rVV10", "starting_structure": "a calculated one from the Open Quantum Materials Database"}, "ground_state": {"method": "r²SCAN+rVV10", "program": "dft", "energy_above_hull_meV_per_atom": 3, "band_gap_eV": 2.42, "magnetic_order": "none"}, "notes_on_the_results": {"notes": ["At their nearest, the two edges' k-points lie 0.21 Å⁻¹ apart.", "The gap with spin–orbit coupling is HSE06's, less the 0.03 eV that the coupling takes from the gap in r²SCAN on this structure."]}, "run_times": {"this_property": ["HSE06 single point with band energies (11 atoms, 45 k-points, bands at 7 k-points): 44 s on 16 vCPUs (Intel Xeon).", "r²SCAN single point, 2 runs (11 atoms): 16 s (36 k-points) and 37 s (144 k-points) on 4 vCPUs (Intel Xeon).", "r²SCAN single point with band energies (11 atoms, 36 k-points, bands at 85 k-points): 30 s on 16 vCPUs (Intel Xeon).", "r²SCAN single point with band energies (11 atoms, 36 k-points, bands at 14 k-points): 31 s on 4 vCPUs (Intel Xeon).", "r²SCAN+SOC single point with band energies (11 atoms, 36 k-points, with a search for the band edges over many further k-points): 57 s on 16 vCPUs (Intel Xeon).", "Together these used 41 vCPU-minutes.", "Of these, the runs added for a study of the band edges with spin–orbit coupling (methods run: r²SCAN, r²SCAN+SOC) used 29 vCPU-minutes.", "A calculation may also rest on runs that weren't added for it."]}}